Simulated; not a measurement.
{"formula": "KSb", "space_group": "P2_1/c", "property": "point defect", "of": {"defect": "Te on Sb's site", "site": ["Sb", "4e", 0.3207, 0.5995, 0.2869]}, "method": {"name": "r²SCAN+rVV10 supercell at one k-point, searched from several starting structures in PBEsol, corrected for its size, and set against HSE06's band edges", "program": "VASP 6.6.1, with our DFT code for the band edges and the permittivity, and pydefect 0.10.1 for the correction"}, "notes": ["Charges from +1 to −3 were calculated, in a supercell of 48 atoms whose images lie 10.0 Å apart. There, at one mean-value k-point, away from Γ, VASP relaxed 23 defect structures with PBEsol, and then, with r²SCAN+rVV10, the best at each charge that the defect held. A relaxation stops, often at its first step in the second functional, once it is predicted to gain under 4 meV more in the first or 8 meV in the second, and that gain is counted. One that runs out of steps may have up to 50 meV left. The size correction (after Kumagai and Oba) uses a static permittivity of 8.4 to 12.5 by axis. Of two sites it is on the one that is lowest at a charge of +1, by 0.06 eV in PBEsol. Its other charges were started only there, and on another site its levels may differ.", "Only the nearest neighbours are listed, so longer bonds may be left out.", "The remaining notes are on the crystal's structure and ground state.", "Without spin–orbit coupling, a narrow gap in r²SCAN+rVV10 of a compound of Sb, Te, Hg or Tl can be too wide as well as too narrow."], "caution": "The crystal's structure or ground state is in some doubt; see the notes after the results.", "structure": {"cell": {"a": 7.149, "b": 6.932, "c": 13.352, "beta": 115.02}, "sites": [["K", "4e", 0.2205, 0.0992, 0.3313], ["K", "4e", 0.2403, 0.6675, 0.5325], ["Sb", "4e", 0.3175, 0.1677, 0.6217], ["Sb", "4e", 0.3207, 0.5995, 0.2869]], "relaxed_in": "r²SCAN+rVV10", "starting_structure": "a measured one from the Crystallography Open Database"}, "values": {"host_band_gap_eV": 1.23, "stable_charges": [1, 0, -1], "transition_levels": [{"charges": "+1/0", "above_valence_band_eV": 0.55, "below_conduction_band_eV": 0.68}, {"charges": "0/-1", "above_valence_band_eV": 0.92, "below_conduction_band_eV": 0.31}], "formation_energy_with_fermi_level_at_valence_band_top_eV": {"+1": 0.63, "0": 1.18, "-1": 2.1, "-2": 3.58, "-3": 5.23}, "formation_energy_with_fermi_level_in_mid_gap_eV": 1.18, "growth_for_these_energies": {"favours_the_defect": "most", "chemical_potentials_from_elements_at_0_K_eV": {"Te": -1.41, "Sb": -0.03}, "in_equilibrium_with": ["solid KSb₂ from the Materials Project", "solid K₂Te from the Materials Project"]}, "unpaired_electrons": {"+1": 0, "0": 1, "-1": 0}, "capture_of_a_carrier": {"charge_before": 1, "captures": "electron", "zero_phonon_line_eV": 0.68, "relaxation_energy_eV": 0.33, "mean_phonon_energy_meV": 12, "huang_rhys_factor": 28.9, "classical_barrier_to_nonradiative_capture_eV": 0.09, "emission_peak_if_radiative_eV": 0.34, "emission_width_at_300_K_eV": 0.31}}, "ground_state": {"method": "r²SCAN+rVV10", "program": "our DFT code", "energy_above_hull_meV_per_atom": 0, "magnetic_order": "none"}, "notes_on_the_results": {"notes": ["Aligned by the mean electrostatic potential, HSE06's valence-band top lies 0.18 eV below r²SCAN+rVV10's, and its conduction-band bottom 0.12 eV above r²SCAN+rVV10's, whose gap is 0.93 eV with the supercell's settings. These values leave out spin–orbit coupling, which narrows the ground state's gap by 0.03 eV. Unless it is said below, a deep level stays put while those edges move, so its depth changes by that edge's shift.", "At a charge of +1, it has 2 Sb at 2.89 to 2.94 Å, where Sb had 2 Sb at 2.86 Å. At a charge of 0, with one unpaired electron and 57% of the atoms' spin on two Sb, it has 2 Sb at 3.01 to 3.12 Å and 5 K at 3.48 to 3.66 Å, where Sb had 2 Sb at 2.86 Å and 5 K at 3.51 to 3.64 Å. At a charge of −1, it has 1 Sb at 2.88 Å and 3 K at 3.35 to 3.50 Å, where Sb had 2 Sb at 2.86 Å and 3 K at 3.51 to 3.64 Å (of which 1 Sb is now 4.23 Å away), and lies 0.5 Å off the site, and one Sb atom has moved 0.9 Å away from the defect's site.", "At a charge of −3 it or the atoms near it can rearrange, but the best such structure that was found misses being stable by 0.68 eV where it comes nearest: it has 6 K at 3.16 to 3.41 Å, where Sb had 2 Sb at 2.86 Å and 1 K at 3.58 Å (of which 2 Sb are now 4.35 to 4.54 Å away), and lies 1.5 Å off the site, and one K atom has moved 1.2 Å towards the defect's site.", "At a charge of +1 the defect can capture an electron from the conduction-band bottom, which frees 0.68 eV. The atoms then move, by 5.7 amu^½ Å in mass-weighted distance, and give 0.33 eV to phonons, so the emission peaks at 0.34 eV. Of that relaxation, 0.06 eV is the correction for the cell's size, mostly for the ions' polarisation beyond it. The motion and its forces are only those within the cell. By the forces that set off that motion, the phonons' mean energy is 12 meV, and so the Huang–Rhys factor is 29. That makes the band 0.15 eV wide at half its height in the cold, and 0.31 eV at 300 K. The two states' parabolas cross 0.09 eV up, which is the classical barrier to capture without light. Any error in HSE06's gap passes into these energies. Stiff modes rule the phonons' mean energy, so the Huang–Rhys factor is a lower bound. In our tests in GaN, this method's emission peaks were 0.15 to 0.9 eV too low.", "The remaining notes are on the crystal's structure and ground state.", "Learned potentials relaxed some other structures of this formula and put them higher, and DFT didn't calculate them, so one may still be lower."], "on_the_method": {"known_error": "Twenty donors' levels were 0.15 eV from measured ones on average, but the seven deeper than 0.1 eV were 0.4 off and the worst 1.4; formation energies were 0.5 eV off for Schottky and Frenkel pairs, nearly all in halides, and a like calculation of neutral oxygen vacancies was 0.8 eV off."}}, "run_times": {"this_property": ["Our DFT code, r²SCAN single point (16 atoms, 18 k-points): 23 s on 4 vCPUs (Intel Xeon).", "Our DFT code, r²SCAN single point (16 atoms, 72 k-points): 11 s on 16 vCPUs (AMD EPYC).", "Our DFT code, r²SCAN single point with band energies, 3 runs (16 atoms, 48 k-points): from 7 s (bands at 33 k-points) to 18 s (bands at 91 k-points) on 16 vCPUs (AMD EPYC), summing to 34 s.", "Our DFT code, HSE06 single point with band energies (16 atoms, 24 k-points, bands at 4 k-points): 3.6 min on 32 vCPUs (AMD EPYC).", "Our DFT code, r²SCAN single point with band energies (16 atoms, 36 k-points, bands at 4 k-points): 18 s on 4 vCPUs (AMD EPYC).", "Our DFT code, r²SCAN DFPT Γ-point phonons, permittivity and Born charges with their ground state (16 atoms, 48 k-points, further k-points of its own for the field's response): 3.0 min on 16 vCPUs (AMD EPYC).", "pydefect, finite-size charge corrections, 26 runs: 2 to 3 s each on 4 vCPUs (AMD EPYC), summing to 58 s.", "Its runs, timed or not, include those on the perfect crystal, and any on an element, but not those behind its hull of competing phases."]}}